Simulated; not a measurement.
{"formula": "MgZrBi2", "space_group": "P4/mmm", "property": "optical response and colour of a metal", "method": {"name": "r²SCAN+rVV10", "program": "dft", "known_error": "In our tests on 21 metals, its reflectance near 633 nm missed the measured one by 4 percentage points in the median, but by 19 to 28 in copper, TiN and AuAl₂, and in an earlier test by 38 in VN."}, "notes": ["The spectrum is that of independent particles, without local fields or spin–orbit coupling. The free electrons' damping isn't calculated, but taken as 0.1 eV. The transitions between bands are smeared by 0.1 eV, and their lifetimes, which would smooth peaks and dips, are left out.", "A reflectance is a flat surface's at normal incidence, and the colour is that of its mirror reflection in daylight. They and ε are means over polarisations. The film is free-standing and has that mean ε, and the sunlight is AM1.5G. The sphere is far smaller than the wavelength, and a value for a range is a mean over photon energy. The dip is the lowest clear local minimum from 390 to 750 nm, and its place is only rough.", "The lowest plasmon is taken as the first energy at which ε₁ rises through zero with an ε₂ under 2, or under 5 if that zero is sharp. The strongest peak of energy loss can lie far higher. Over 8 eV ε₁ often grazes zero, so the plasmon can be many eV wide, and another zero could have counted. Its energy hasn't been tested against measurement."], "structure": {"cell": {"a": 3.89, "c": 6.554}, "sites": [["Mg", "1a", 0, 0, 0], ["Zr", "1b", 0, 0, 0.5], ["Bi", "2h", 0.5, 0.5, 0.2589]], "relaxed_in": "r²SCAN+rVV10", "starting_structure": "a calculated one from the Alexandria database"}, "values": {"unscreened_plasma_energy_of_free_electrons_eV": 5.3, "least_unscreened_plasma_energy_over_polarisations_eV": 4.96, "polarisation_of_plasmon_and_onset": "along c", "lowest_plasmon_eV": 15.56, "interband_onset_eV": null, "reflectance_percent": {"450 nm": 58, "550 nm": 53, "633 nm": 57, "650 nm": 58}, "permittivity_at_633_nm": {"ε1": 0.01, "ε2": 18}, "dip_in_reflectance": {"wavelength_nm": 560, "reflectance_percent": 52}, "interband_ε2": {"0.5 eV": 47, "0.75 eV": 47, "1 eV": 46, "1.25 eV": 26, "1.5 eV": 19, "2 eV": 18, "3 eV": 12, "5 eV": 11}, "colour_CIELAB": {"L*": 79, "a*": 1, "b*": -2, "C*": 3}, "sunlight_absorbed_by_an_opaque_piece_percent": 39, "daylight_through_a_10_nm_film_percent": 22, "width_of_hyperbolic_range_eV": 0.0, "absorption_of_a_small_sphere_in_water_um2_per_um3": {"400 to 700 nm": 15, "700 to 1350 nm": 5.2}, "mean_interband_ε2_from_800_to_2500_nm": 37}, "ground_state": {"method": "r²SCAN+rVV10", "program": "dft", "energy_above_hull_meV_per_atom": 132, "magnetic_order": "none"}, "notes_on_the_results": {"notes": ["The free electrons' plasma energy is 5.30 eV (5.0 across c and 5.9 along c). The plasmon is given for light polarised along c, where the crystal conducts best. With the transitions between bands, the lowest plasmon lies at 15.56 eV, where that polarisation's ε₁ rises through zero and ε₂, with the free electrons' part, is 0.33.", "Up to 8 eV, the mean ε₂ of the transitions between bands has a local peak of 16 at 3.8 eV. For light polarised along c, the ε₂ of the transitions between bands is already over 1 at 0.3 eV, the lowest energy that is looked at, so no onset is given. A clear window, in which it stays under 1 just above the plasmon, is looked for only where the plasmon lies under 5 eV.", "At 633 nm, by axis, ε is 5.8 + 21i across c and −12 + 12i along c. Depending on the polarisation, it reflects 51% across c and 70% along c, a contrast of 19 points.", "The absorption of a small sphere of it in water has no strong, clear peak between 0.5 and 5 eV, but rises to 48 μm² per μm³ by 5 eV. The sphere's plasmon needs ε₁ near −3.5 and a small ε₂.", "From 1.45 eV to 2.56 eV, ε₁ is negative for one polarisation and positive for another, and that is the widest of several such stretches. But to count as hyperbolic it has to be larger in size than ε₂ in both, and no such range is 0.05 eV wide. Within that stretch it comes nearest at 1.72 eV, where ε is 6.7 + 19i across c and −20 + 17i along c."]}, "run_times": {"this_property": ["r²SCAN+rVV10 single point with independent-particle optics (4 atoms, 576 k-points, 62 bands, k·p interpolation between the k-points): 61 s on 4 vCPUs (Intel Xeon)."]}}